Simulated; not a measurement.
{"material": "YPt₂ on 3C-SiC(110)", "family": "contacts to silicon carbide", "design": {"semiconductor": "3C-SiC", "face": "(110)", "contact": "YPt2"}, "name": "YPt₂ on 3C-SiC(110)", "semiconductor": "3C-SiC", "semiconductor_face": "(110)", "contact": "YPt2", "contact_structure": "relaxed from COD 2310882", "contact_space_group": "Fd-3m", "spin": "none, so any magnetic order is left out", "terminating_element": null, "segregated_element": null, "method": "Periodic cells of alternating semiconductor and contact, each with two interfaces and its own orientation of the contact, which takes the strain. The learned potential PET-MAD chose each cell's endings and arrangement. Our DFT code then relaxed all but the semiconductor's middle in r²SCAN (PAW, 480 eV). A barrier joins r²SCAN's Fermi level to the bulk's HSE06 band edges through the electrostatic potential in that middle, with spin–orbit coupling in the valence edge. It and the interface energy are means of the cell's two interfaces. The interface energy is against the bulk semiconductor and the strained contact, whose strain energy is the learned potential's, at the chemical potentials given, which are in the middle of any range that is left free, and against the pure element for any added atoms. That with no reservoir has each cell at the potentials that favour it least, of those that the two crystals allow. A relaxation has settled once its forces are under 0.12 eV/Å and the next step promises under 0.03 eV, or once they are under 0.35 eV/Å and two steps have gained under 0.03 eV.", "check_against_measurements": {"summary": "This method failed its comparison with measurements on such contacts. Against 8 published barriers of cleanly laid or reacted contacts on bare 6H-SiC, it was 0.39 eV off (root mean square), and 0.18 eV too high on average. Seven more, on oxygen-covered 3C-SiC, were 0.71 eV too low. Over all 15, the difference between two contacts was 0.51 eV off, which is worse than the 0.41 eV of predicting none, and had the right sign in only 12 of 23 pairs that differ by 0.2 eV or more. Most compounds, and interface energies, are unchecked. The calculated gaps are 0.11 to 0.14 eV under the measured ones in Hara's thesis (Kyoto University). So these values are this method's, and aren't known to be a real contact's.", "properties": {}}, "notes": ["with one cell, the barrier is that of the arrangement found, and another search could give a different one", "every interface is clean and at 0 K; the search lets the outer 3 to 4 Å of each crystal mix, which for a reactive metal can take up most or all of the contact, as that may be only 11 Å thick", "the search is short and can miss the lowest arrangement, and the barriers have no image lowering or band bending", "the k-mesh is shifted to leave out the zone's centre, so states at a band's very edge aren't sampled; a negative barrier means that the Fermi level lies in the band, and its size is rough", "VASP supplied the band edges' small steps from the k-mesh to the true extrema, and the spin–orbit shift"], "electron_barrier_eV": 0.78, "hole_barrier_eV": 1.44, "hse06_band_gap_eV": 2.22, "interface_energy_J_per_m2": 1.7, "interface_energy_with_no_reservoir_J_per_m2": 2.62, "values_are": "means over the cells", "cells_without_a_result": 0, "barrier_standard_error_eV": 0.27, "barrier_standard_error_is": "from the 0.27 eV by which such a contact's cells usually scatter", "chemical_potentials_against_the_elements_eV": {"Si": -0.36, "C": -0.36, "Y": -1.78, "Pt": -0.89}, "cells": [{"contact_face": "(110)", "contact_strains_percent": [-1.4, -1.4], "area_angstrom2": 40.2, "formula": "C38Pt24Si41Y10", "electron_barrier_eV": 0.78, "hole_barrier_eV": 1.44, "interface_energy_J_per_m2": 1.7, "k_mesh": [6, 4, 1], "largest_force_eV_per_angstrom": 0.116, "relaxation_settled": true, "thickest_mixed_layer_angstrom": 0.0, "contact_atoms": 34, "contact_atoms_over_3.6_angstrom_from_the_semiconductors": 21, "structure_from_the_learned_potential": {"lattice_angstrom": [[3.079, 4.354, 0.0], [-6.157, 4.354, 0.0], [-0.712, -1.024, 36.61]], "species": ["Pt", "Pt", "Pt", "Y", "Pt", "Pt", "Y", "Pt", "Pt", "Si", "Si", "C", "Si", "Si", "Si", "C", "C", "Si", "C", "C", "C", "Si", "Si", "Si", "C", "Si", "C", "Si", "C", "Si", "C", "Si", "C", "Si", "C", "Si", "C", "Si", "C", "Si", "C", "Si", "C", "Si", "C", "Si", "C", "Si", "C", "Si", "C", "Si", "C", "Si", "C", "Si", "C", "Si", "C", "Si", "C", "Si", "C", "Si", "C", "Si", "C", "Si", "C", "Si", "C", "Si", "Si", "Si", "C", "C", "C", "C", "C", "C", "Si", "Si", "Si", "Si", "C", "Si", "Si", "C", "Pt", "Pt", "Pt", "Y", "Y", "Pt", "Pt", "Pt", "Pt", "Y", "Y", "Pt", "Pt", "Pt", "Pt", "Y", "Y", "Pt", "Pt", "Pt", "Pt", "Y", "Y", "Pt", "Pt"], "cartesian_positions_angstrom": [[-3.315, 6.07, -14.198], [1.247, 5.781, -13.9], [0.572, 1.396, -12.884], [-3.875, 3.165, -12.918], [2.358, 3.496, -12.271], [-1.771, 1.564, -10.9], [-0.059, 3.598, -10.798], [-1.667, 5.885, -10.68], [-4.266, 5.578, -10.59], [3.072, 4.312, -10.156], [-3.043, 3.627, -10.132], [-3.084, 7.698, -8.486], [1.543, 2.216, -8.445], [-1.517, 2.166, -8.456], [-1.558, 6.568, -8.436], [0.0, 3.219, -8.44], [-3.069, 3.206, -8.331], [-0.006, 4.321, -6.972], [-1.55, 5.429, -6.946], [1.53, 5.408, -6.936], [-4.601, 5.448, -6.925], [0.007, 0.027, -6.924], [-3.08, 4.361, -6.903], [-1.536, 6.53, -5.389], [-3.078, 3.263, -5.377], [-4.619, 6.543, -5.385], [-3.071, 7.623, -5.397], [-1.541, 2.172, -5.393], [-0.007, 3.268, -5.388], [-3.079, 4.354, -3.848], [-1.539, 5.442, -3.848], [-6.157, 4.354, -3.848], [-4.618, 5.442, -3.848], [0.0, 4.354, -3.848], [-1.539, 1.088, -3.848], [-1.539, 6.531, -2.309], [-3.079, 3.265, -2.309], [-4.618, 6.531, -2.309], [-3.079, 7.619, -2.309], [-1.539, 2.177, -2.309], [0.0, 3.265, -2.309], [-3.079, 4.354, -0.77], [-1.539, 5.442, -0.77], [-6.157, 4.354, -0.77], [-4.618, 5.442, -0.77], [0.0, 4.354, -0.77], [-1.539, 1.088, -0.77], [-1.539, 6.531, 0.77], [-3.079, 3.265, 0.77], [-4.618, 6.531, 0.77], [-3.079, 7.619, 0.77], [-1.539, 2.177, 0.77], [0.0, 3.265, 0.77], [-3.079, 4.354, 2.309], [-1.539, 5.442, 2.309], [-6.157, 4.354, 2.309], [-4.618, 5.442, 2.309], [0.0, 4.354, 2.309], [-1.539, 1.088, 2.309], [-1.539, 6.531, 3.848], [-3.079, 3.265, 3.848], [-4.618, 6.531, 3.848], [-3.079, 7.619, 3.848], [-1.539, 2.177, 3.848], [0.0, 3.265, 3.848], [-3.076, 4.357, 5.391], [-1.538, 5.448, 5.398], [-6.154, 4.351, 5.395], [-4.618, 5.442, 5.382], [-0.005, 4.351, 5.395], [-1.541, 1.08, 5.378], [-1.548, 2.169, 6.906], [1.53, 2.184, 6.914], [-1.522, 6.534, 6.95], [-0.01, 3.252, 6.931], [-3.072, 3.276, 6.935], [-3.076, 7.609, 6.949], [-4.625, 5.447, 8.418], [1.511, 5.413, 8.424], [-1.509, 5.427, 8.483], [-3.075, 4.389, 8.478], [0.001, -0.002, 8.494], [-0.009, 4.284, 8.516], [-1.648, 2.16, 9.935], [-3.063, 3.382, 10.026], [1.403, 2.006, 10.047], [-1.291, 6.394, 10.083], [-0.07, 3.169, 10.085], [-3.098, 7.796, 10.701], [0.526, 4.922, 11.516], [-3.795, 4.789, 11.621], [-1.468, 3.151, 12.603], [-1.635, 6.522, 13.072], [1.522, 2.686, 13.072], [-0.121, 0.591, 13.08], [0.613, 4.879, 14.355], [-3.926, 4.783, 14.325], [-3.24, 7.628, 15.719], [-0.217, 2.228, 15.675], [-1.684, 4.894, 15.737], [-3.189, 2.699, 15.799], [0.595, 4.853, 17.142], [-4.029, 4.936, 17.013], [-1.581, 3.158, 18.567], [-1.67, 6.484, 18.403], [-0.138, 0.485, 18.408], [1.378, 2.675, 18.489], [-3.962, 4.799, 19.699], [0.69, 4.87, 19.913], [-3.294, 7.643, 21.094], [-0.414, 2.309, 21.714], [-1.71, 4.911, 21.098], [-3.268, 2.716, 21.173]]}, "structure_relaxed_in_r2scan": {"lattice_angstrom": [[3.079, 4.354, 0.0], [-6.157, 4.354, 0.0], [-0.73, -1.042, 36.61]], "species": ["Pt", "Pt", "Pt", "Y", "Pt", "Pt", "Y", "Pt", "Pt", "Si", "Si", "C", "Si", "Si", "Si", "C", "C", "Si", "C", "C", "C", "Si", "Si", "Si", "C", "Si", "C", "Si", "C", "Si", "C", "Si", "C", "Si", "C", "Si", "C", "Si", "C", "Si", "C", "Si", "C", "Si", "C", "Si", "C", "Si", "C", "Si", "C", "Si", "C", "Si", "C", "Si", "C", "Si", "C", "Si", "C", "Si", "C", "Si", "C", "Si", "C", "Si", "C", "Si", "C", "Si", "Si", "Si", "C", "C", "C", "C", "C", "C", "Si", "Si", "Si", "Si", "C", "Si", "Si", "C", "Pt", "Pt", "Pt", "Y", "Y", "Pt", "Pt", "Pt", "Pt", "Y", "Y", "Pt", "Pt", "Pt", "Pt", "Y", "Y", "Pt", "Pt", "Pt", "Pt", "Y", "Y", "Pt", "Pt"], "cartesian_positions_angstrom": [[-3.254, 6.082, -14.152], [1.31, 5.809, -13.925], [0.619, 1.407, -12.869], [-3.824, 3.176, -12.944], [2.355, 3.515, -12.278], [-1.728, 1.596, -10.945], [-0.061, 3.656, -10.748], [-1.695, 5.987, -10.725], [-4.265, 5.55, -10.557], [3.068, 4.3, -10.13], [-3.111, 3.53, -10.151], [-3.091, 7.691, -8.46], [1.539, 2.219, -8.441], [-1.519, 2.166, -8.454], [-1.571, 6.564, -8.427], [-0.008, 3.222, -8.42], [-3.078, 3.188, -8.343], [-0.006, 4.33, -6.957], [-1.559, 5.422, -6.944], [1.531, 5.411, -6.932], [-4.605, 5.447, -6.926], [0.004, 0.028, -6.908], [-3.088, 4.353, -6.908], [-1.54, 6.531, -5.389], [-3.081, 3.26, -5.379], [-4.622, 6.543, -5.386], [-3.074, 7.621, -5.388], [-1.541, 2.176, -5.394], [-0.008, 3.27, -5.384], [-3.079, 4.354, -3.848], [-1.539, 5.442, -3.848], [-6.157, 4.354, -3.848], [-4.618, 5.442, -3.848], [0.0, 4.354, -3.848], [-1.539, 1.088, -3.848], [-1.539, 6.531, -2.309], [-3.079, 3.265, -2.309], [-4.618, 6.531, -2.309], [-3.079, 7.619, -2.309], [-1.539, 2.177, -2.309], [0.0, 3.265, -2.309], [-3.079, 4.354, -0.77], [-1.539, 5.442, -0.77], [-6.157, 4.354, -0.77], [-4.618, 5.442, -0.77], [0.0, 4.354, -0.77], [-1.539, 1.088, -0.77], [-1.539, 6.531, 0.77], [-3.079, 3.265, 0.77], [-4.618, 6.531, 0.77], [-3.079, 7.619, 0.77], [-1.539, 2.177, 0.77], [0.0, 3.265, 0.77], [-3.079, 4.354, 2.309], [-1.539, 5.442, 2.309], [-6.157, 4.354, 2.309], [-4.618, 5.442, 2.309], [0.0, 4.354, 2.309], [-1.539, 1.088, 2.309], [-1.539, 6.531, 3.848], [-3.079, 3.265, 3.848], [-4.618, 6.531, 3.848], [-3.079, 7.619, 3.848], [-1.539, 2.177, 3.848], [0.0, 3.265, 3.848], [-3.078, 4.357, 5.39], [-1.54, 5.448, 5.4], [-6.156, 4.352, 5.393], [-4.619, 5.44, 5.38], [-0.008, 4.352, 5.392], [-1.544, 1.078, 5.379], [-1.554, 2.17, 6.903], [1.529, 2.182, 6.906], [-1.528, 6.534, 6.953], [-0.014, 3.249, 6.927], [-3.076, 3.276, 6.935], [-3.081, 7.61, 6.948], [-4.631, 5.442, 8.412], [1.5, 5.411, 8.427], [-1.519, 5.431, 8.494], [-3.083, 4.389, 8.477], [-0.006, 0.002, 8.481], [-0.022, 4.284, 8.51], [-1.66, 2.161, 9.935], [-3.085, 3.386, 10.029], [1.402, 2.0, 10.037], [-1.31, 6.392, 10.1], [-0.067, 3.159, 10.071], [-3.108, 7.798, 10.69], [0.566, 4.902, 11.521], [-3.783, 4.799, 11.629], [-1.463, 3.172, 12.556], [-1.633, 6.542, 13.078], [1.541, 2.706, 13.076], [-0.1, 0.618, 13.046], [0.651, 4.894, 14.348], [-3.951, 4.785, 14.354], [-3.226, 7.623, 15.743], [-0.194, 2.234, 15.64], [-1.67, 4.954, 15.7], [-3.13, 2.722, 15.787], [0.601, 4.863, 17.131], [-3.973, 4.914, 17.05], [-1.561, 3.151, 18.562], [-1.651, 6.484, 18.418], [-0.118, 0.463, 18.399], [1.371, 2.665, 18.456], [-3.977, 4.829, 19.749], [0.686, 4.866, 19.886], [-3.301, 7.649, 21.091], [-0.415, 2.314, 21.742], [-1.699, 4.918, 21.105], [-3.251, 2.722, 21.164]]}}], "notes_on_the_results": {"notes": ["the search could add or remove atoms at the chemical potentials given, as if from a reservoir, and the interface energy includes what that gained; had the two crystals been their only source, with pure elements left over, the same cells would give 2.62 J/m², or less if those elements reacted in turn"]}, "run_times": ["structure search with the learned potential PET-MAD (113 atoms): 467 s on 16 vCPUs (AMD EPYC).", "r²SCAN relaxation in our DFT code (113 atoms): 87 s on 16 vCPUs (AMD EPYC).", "r²SCAN single point in our DFT code (113 atoms): 221 s on 16 vCPUs (AMD EPYC)."]}